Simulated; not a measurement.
{"formula": "KV2O4(IO3)3", "space_group": "Ima2", "property": "an insulator's optical gap, which is its quasiparticle gap less the exciton's binding", "method": {"name": "G₀W₀ with the Bethe–Salpeter equation, starting from the crystal as relaxed in r²SCAN", "program": "dft", "as_run": ["Optical gap by G₀W₀ and the Bethe–Salpeter equation, in the DFT code, from r²SCAN's states on its structure from r²SCAN. Spin–orbit coupling, phonons and the ions' screening are left out."], "by_quantity": ["optical gap: G₀W₀ and the Bethe–Salpeter equation, for the lowest exciton, which may be dark or indirect"], "in_general": "The lowest singlet exciton's binding energy is taken off G₀W₀'s gap from r²SCAN. Spin–orbit coupling, phonons and the ions' screening are left out. The result missed 45 measured optical gaps above 3 eV by 0.4 eV on average, against HSE06's 0.8. It averaged 0.3 eV too low above 5 eV. Those tests extrapolated the basis, where this calculation takes the DFT code's correction for it, and their errors needn't hold where compact d or f levels form a band edge. The DFT code calculates the quasiparticle levels and solves the equation. Our own scripts extrapolate both in k-points, apply the DFT code's correction for the incomplete basis, subtract the binding from the gap, and use the Wannier–Mott formula for an exciton that is too wide.", "caveats": ["No parameter was fitted to measurement, but r²SCAN is G₀W₀'s usual start here because it came nearest to measured gaps in tests, which may have included this crystal."]}, "notes": ["Optical gap by G₀W₀ and the Bethe–Salpeter equation, in the DFT code, from r²SCAN's states on its structure from r²SCAN. Spin–orbit coupling, phonons and the ions' screening are left out."], "caution": "Some of these results are doubtful; see the notes after them.", "structure": {"cell": {"a": 13.806, "b": 10.267, "c": 8.093}, "sites": [["K", "4b", 0.25, 0.1064, 0.0047], ["V", "8c", 0.129, 0.017, 0.4594], ["I", "4b", 0.25, 0.7199, 0.2141], ["I", "8c", 0.0113, 0.2457, 0.2268], ["O", "4a", 0, 0, 0.5043], ["O", "4b", 0.25, 0.5191, 0.8795], ["O", "4b", 0.25, 0.6525, 0.4179], ["O", "8c", 0.0408, 0.1581, 0.9037], ["O", "8c", 0.1005, 0.11, 0.2551], ["O", "8c", 0.0973, 0.6597, 0.7982], ["O", "8c", 0.1496, 0.6175, 0.1309], ["O", "8c", 0.1531, 0.141, 0.5743]], "relaxed_in": "r²SCAN", "starting_structure": "a measured one from the Crystallography Open Database"}, "values": {"optical_gap_by_G₀W₀_and_the_Bethe–Salpeter_equation_in_eV": 2.5, "energy_of_the_lowest_direct_exciton_by_G₀W₀_and_the_Bethe–Salpeter_equation_in_eV": 2.5, "excess_of_the_least_direct_gap_over_the_band_gap_by_G₀W₀_before_the_exciton_in_eV": 0, "binding_energy_of_the_exciton_that_the_optical_gap_counts_in_eV": 0.59, "band_gap_by_G₀W₀_before_the_exciton_in_eV": 3.09, "is_found_to_have_a_dark_or_weak_lowest_exciton_with_no_bright_line_within_0.4_eV_(counted_as_no_if_its_brightness_isn't_calculated)": false}, "notes_on_the_results": {"notes": ["Band gap by G₀W₀: 3.09 eV, direct, at the zone-boundary point k = (1, 0, 0). Other k-points, in another valley or along a flat band, lie so near an edge in energy that whether the gap is direct is too close to tell. Taken at face value, the valence band is 0.03 eV lower at the zone-boundary point k = (0.5, 0.5, 0) than at the zone-boundary point k = (1, 0, 0). Here k is in the reciprocal axes of the conventional cell.", "On r²SCAN's bands, all moved by one shift, the equation binds the lowest singlet exciton by 0.59 eV below the least direct gap, with an electronic permittivity of 4.36 in the random-phase approximation, after numerical corrections to the 0.58 and 0.58 eV that meshes of 16 and 32 k-points give. G₀W₀'s own levels, by a run on a coarse mesh, hardly change that.", "The lowest singlet is bright.", "Optical gap: 2.50 eV, with a numerical error of about 0.25 eV. That error's share from the basis isn't measured for this crystal, but is taken as 40% of G₀W₀'s correction for it, and at least 0.25 eV.", "The compact d levels of V converge very slowly with the basis in GW, so where they form a band edge, the gap rests on the DFT code's correction for that basis, and may be off by a few tenths of an eV. But its accuracy isn't established for V, where the error may be larger. Spin–orbit coupling changes r²SCAN's gap by under 0.02 eV, which isn't included."], "on_the_method": {"caveats": ["The compact d levels of V converge very slowly with the basis in GW, so where they form a band edge, the gap rests on the DFT code's correction for that basis, and may be off by a few tenths of an eV. But its accuracy isn't established for V, where the error may be larger."], "uncertainty_of_the_calculation": {"optical gap": "0.25 eV"}}}, "run_times": {"this_calculation": ["G₀W₀@r²SCAN quasiparticle energies with their ground state, 2 runs (38 atoms, 1,467 bands, 100 eV screening cutoff): 42 s (4 k-points) and 2.1 min (9 k-points) on 16 vCPUs (AMD EPYC).", "G₀W₀@r²SCAN quasiparticle energies without the basis correction, with their ground state (38 atoms, 9 k-points, 1,467 bands, 100 eV screening cutoff): 59 s on 16 vCPUs (Intel Xeon).", "G₀W₀@r²SCAN quasiparticle energies with the basis correction, with their ground state (38 atoms, 9 k-points, 897 bands, 100 eV screening cutoff): 68 s on 16 vCPUs (Intel Xeon).", "r²SCAN single point with band energies, 4 runs (38 atoms): from 17 s (72 k-points, bands at 1 k-point) to 94 s (72 k-points, bands at 53 k-points) on 16 vCPUs (AMD EPYC), summing to 3.0 min.", "r²SCAN DFPT permittivity and Born charges with their ground state (38 atoms, 45 k-points, 96-point k-mesh for the field's response in a reduced basis): 11 min on 16 vCPUs (AMD EPYC).", "BSE@r²SCAN singlet and triplet excitons with their ground state and RPA screening, 3 runs (38 atoms, 41 valence and 12 conduction bands, 461 empty bands in the screening, 50 eV screening cutoff): from 2.0 min (16 k-points) to 6.4 min (32 k-points) on 16 vCPUs (AMD EPYC), summing to 10 min.", "BSE@r²SCAN singlet and triplet excitons with their ground state and RPA screening (38 atoms, 16 k-points, 64 valence and 31 conduction bands, 1,503 empty bands in the screening, 110 eV screening cutoff): 14 min on 32 vCPUs (AMD EPYC).", "BSE@G₀W₀@r²SCAN singlet exciton with its quasiparticle energies and ground state (38 atoms, 16 k-points, 41 valence and 12 conduction bands, 1,303 empty bands in the screening, 100 eV screening cutoff): 64 min on 16 vCPUs (Intel Xeon).", "r²SCAN+SOC single point with band energies (38 atoms, 3×3×3 k-mesh, with a search for the band edges over many further k-points): 72 s on 16 vCPUs (AMD EPYC).", "Together these used 33 vCPU-hours."]}}